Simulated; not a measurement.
{"formula": "Fr2Pd3NpS6", "space_group": "Fmmm", "property": "Mössbauer parameters", "of": {"nucleus": "237Np"}, "method": {"name": "r²SCAN+rVV10", "program": "dft", "known_error": "In our tests its isomer shifts missed 6 measured ones by 6 mm/s on average, of a range of 92."}, "notes": ["The parameters are for atoms at rest. They are calculated with harder PAW data than usual. Velocities are for the γ ray of 59.54 keV. The coupling is eQVzz, for the ground level's tabulated quadrupole moment Q of +3886 mb (Stone, IAEA, INDC(NDS)-0833, 2021).", "The isomer shift is against NpAl₂, from the density at the nucleus by a straight line that is fitted to the measured shifts of 6 sites. So few sites, of which only one is in a metal, make the known error itself unsure. The one of Np(VI) was missed by 16 mm/s when it was left out of the fit. We haven't compared this nucleus's calculated couplings with measured ones.", "Spin–orbit coupling is left out, which can move the gradients at and beside Np. In our tests it moved some heavy elements' by next to nothing, and Bi's in Bi₂Se₃ by over half.", "The gradients are those of the magnetic state, whose order, uneven filling of the orbitals or slight distortion can give a site a gradient or an asymmetry that the structure's symmetry forbids.", "The remaining notes are on the crystal's structure and ground state.", "Nearly all the compounds of Fr from which the hull is built are copies of like elements' compounds, so a missing competing phase is likelier than usual.", "A partly filled 5f shell has several states in r²SCAN, and a calculation can end in one that is up to 0.1 eV per atom above the lowest, with another gap and another ranking of the magnetic orders.", "The ground state's moments on neptunium are the spins alone, without the orbital moments that spin–orbit coupling brings. The real moments on neptunium, and their order, may be quite different, or they may vanish.", "r²SCAN puts the filled 5f levels of neptunium too high and the empty ones too low, so the real gap may be much wider than r²SCAN's.", "With spin–orbit coupling a gap in r²SCAN+rVV10 is usually too narrow, so it needn't be nearer the real one than the gap without.", "r²SCAN+rVV10 can choose the wrong magnetic order, or give one to a crystal that really has none."], "caution": "The crystal's structure or ground state is in some doubt; see the notes after the results.", "values": {"sites": {"Np": {"isomer_shift_mm_per_s": -5, "quadrupole_coupling_mm_per_s": null}}}, "structure": {"cell": {"a": 9.779, "b": 15.505, "c": 16.872}, "sites": [["Fr", "8f", 0.25, 0.25, 0.25], ["Fr", "8h", 0, 0.2049, 0], ["Pd", "8g", 0.3226, 0, 0], ["Pd", "16n", 0.1613, 0, 0.1591], ["Np", "8i", 0, 0, 0.3366], ["S", "16m", 0, 0.1009, 0.2035], ["S", "32p", 0.1935, 0.1047, 0.3995]], "relaxed_in": "r²SCAN+rVV10", "starting_structure": "a guess, made by putting other elements into another crystal's structure, with its cell estimated from like compounds, by learned potentials and a fit to DFT's volumes"}, "ground_state": {"method": "r²SCAN+rVV10", "program": "dft", "energy_above_hull_meV_per_atom": 0, "magnetic_order": "antiferromagnetic"}, "notes_on_the_results": {"notes": ["At Np the calculation gives a quadrupole coupling eQVzz of −28.14 mm/s, from Vzz = −14.4 along b and η = 0.01, with Vzz in 10²¹ V/m².", "No quadrupole coupling is given as a value, since the f shell may be partly filled, and this calculation can't be relied on for which of its orbitals are filled.", "No hyperfine field is given, since at Np it usually comes mostly from the 5f electrons' orbital moment, which needs spin–orbit coupling.", "The remaining notes are on the crystal's structure and ground state.", "The ground state's band edges weren't searched for again with spin–orbit coupling, so its gap with that may be too wide."]}, "run_times": {"this_property": ["r²SCAN+rVV10 single point with electric field gradients (24 atoms, 4×4×4 k-mesh, spin-polarised, 800 eV cutoff): 15 min on 16 vCPUs (Intel Xeon)."]}}